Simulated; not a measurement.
{"formula": "Cu2GaAlTe4", "space_group": "I-4", "property": "surface energy and band edges", "of": {"face": "(1 0 1)", "terminations": ["Cu, with Te at 0.67 Å, Cu at 1.34 Å, Te at 1.96 Å and Ga at 2.68 Å beneath it as cut", "Te, with Al at 0.73 Å beneath it as cut"]}, "method": {"name": "r²SCAN+rVV10 on a slab, with HSE06 for the band edges that are marked so", "program": "dft", "known_error": "In our tests on ten faces, ionisation energies were on average 0.4 eV off in HSE06 and 0.8 in r²SCAN, and up to 1.1 and 1.7 too low (MgO), and seven faces' affinities 0.3 and 0.4 eV off on average, and up to 0.9 and 1.2; the surface energy is untested."}, "notes": ["The cut breaks 7.5 Cu–Te (2.56 Å) and 2.5 Al–Te (2.63 Å) bonds per nm², for the two new faces together.", "The slab's two sides differ, so its energy and stress are their means, and any pair of numbers is in the order of the terminations.", "The slab is bare and stoichiometric. A learned potential (PET-OMat) chose its cut and starting positions, from which r²SCAN+rVV10 relaxed it, with its middle held. A reconstruction may have been missed.", "The remaining notes are on the crystal's structure and ground state.", "r²SCAN+rVV10 puts Cu's and Ag's filled d levels too high, so such a compound's gap is typically 0.6 to 1.1 eV too narrow, and can close.", "With spin–orbit coupling a gap in r²SCAN+rVV10 is usually too narrow, so it needn't be nearer the real one than the gap without."], "caution": "Some of these results are doubtful; see the notes after them.", "structure": {"cell": {"a": 6.009, "c": 11.95}, "sites": [["Cu", "2a", 0, 0, 0], ["Cu", "2c", 0, 0.5, 0.25], ["Ga", "2b", 0, 0, 0.5], ["Al", "2d", 0, 0.5, 0.75], ["Te", "8g", 0.2395, 0.2497, 0.1253]], "relaxed_in": "r²SCAN+rVV10", "starting_structure": "a calculated one from the Open Quantum Materials Database", "slab": {"atoms": 32, "thickness_A": 21.5, "surface_cell": {"a": 6.01, "b": 7.33, "gamma": 114.2}}}, "values": {"mean_surface_energy_J_per_m2": 0.59, "ionisation_energy_eV": [4.81, 4.93], "electron_affinity_eV": [3.84, 3.95], "ionisation_energy_hse06_eV": [5.2, 5.3], "electron_affinity_hse06_eV": [3.61, 3.71], "mean_tensile_surface_stress_averaged_over_directions_N_per_m": 0.1, "outer_atoms_move_out_from_slab_middle_A": [{"Cu": -1.11}, {"Te": -0.03}]}, "ground_state": {"method": "r²SCAN+rVV10", "program": "dft", "energy_above_hull_meV_per_atom": 1, "magnetic_order": "none"}, "notes_on_the_results": {"notes": ["Relaxing forms new Cu–Cu bonds of 2.74 Å.", "It moves Cu atoms by up to 1.4 Å, so the values are of a face that has rearranged, and may no longer end as it was cut.", "The values leave out spin–orbit coupling, which takes the crystal's gap from 0.98 to 0.82 eV, and can move both band edges.", "Another cut of this face gives 0.55 J/m², as the mean of its two sides."]}, "run_times": {"this_property": ["The learned potential PET-OMat, first guess at the structure, which DFT may not use (8 atoms): 8 s on 4 vCPUs (Intel Xeon).", "The learned potential PET-OMat, screening and relaxations of candidate slabs, 3 runs (at most 128 atoms): from 53 s (1 face) to 5.8 min (14 faces) on 16 vCPUs (AMD EPYC), summing to 8.2 min.", "r²SCAN+rVV10 single point, 16 runs (cell with vacuum): from 19 s (24 atoms, 9 k-points) to 4.8 min (24 atoms, 81 k-points) on 16 vCPUs, summing to 14 min.", "r²SCAN+rVV10 single point, 7 runs: from 9 s (8 atoms, 60 k-points) to 2.2 min (8 atoms, 891 k-points) on 4 vCPUs, summing to 4.1 min.", "r²SCAN+rVV10 relaxation in a fixed cell, 7 runs (cell with vacuum): from 30 s (24 atoms, 9 k-points, 4 steps) to 1.8 min (32 atoms, 36 k-points, 5 steps) on 16 vCPUs (AMD EPYC), summing to 5.7 min.", "r²SCAN+rVV10 relaxation in a fixed cell (24 atoms, 9 k-points, cell with vacuum, 5 steps): 2.0 min on 4 vCPUs (Intel Xeon 6975P-C).", "r²SCAN+rVV10 relaxation in a fixed cell (24 atoms, 36 k-points, cell with vacuum, 6 steps): 7 s on one H100 GPU.", "r²SCAN+rVV10 single point with band energies, 3 runs (bands at 20 k-points, cell with vacuum): from 53 s (32 atoms, 12 k-points) to 67 s (40 atoms, 9 k-points) on 16 vCPUs (AMD EPYC), summing to 3.0 min.", "r²SCAN+rVV10 single point with band energies, 2 runs (8 atoms, bands at 1 k-point): 8 s (32 k-points) and 10 s (75 k-points) on 4 vCPUs (AMD EPYC).", "HSE06 single point with band energies (8 atoms, 75 k-points, bands at 4 k-points): 38 s on 16 vCPUs (AMD EPYC).", "HSE06 single point, 4 runs (24 atoms, cell with vacuum): from 5.4 min (4 k-points) to 24 min (16 k-points) on 16 vCPUs (AMD EPYC), summing to 43 min.", "Together these used 20 vCPU-hours and 7 s of an H100.", "These runs were for 5 cuts of its faces together."]}}